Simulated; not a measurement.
{"material": "amorphous SiO₂/largely crystalline HfO₂ with an oxide layer of 50% Ge and 50% Y", "family": "dipole layers between amorphous silica and largely crystalline hafnia", "design": {"dopant": "Y", "codopant": "Ge", "share": 50}, "added_cations_1e14_per_cm2": {"Ge": 3.63, "Y": 3.63}, "method": "Learned potentials made this structure. NEP89 quenched the two films, and PET-MAD relaxed them, and then, with every mass set to 25 u, melted the middle of the stack at 5000 K, held it at 3200 K for 4.5 ps, cooled it to 1400 K in 9 ps and then to 100 K, and relaxed it. r²SCAN at 500 eV (PAW, Γ point, dipole correction) then relaxed it for up to 12 steps, towards 0.12 eV/Å. Atoms tagged 0 stayed where the potentials put them, and those tagged 2 moved as one body. The undoped stacks' and crystalline oxides' values were calculated beforehand in the DFT code, with the same PAW files. A threshold shift is the vacuum step of a blank, which is the same stack with a layer of HfO₂, less this stack's.", "check_against_measurements": "This method missed its check: for six elements, differences between mean shifts were 0.32 V off, where 0.25 was allowed and predicting no change gives 0.44. That supports a large change's direction, and not its size. The other quantities are unchecked. No measured shift was compared for Ge. Measured with Y alone, in other stacks: −0.14 V for 0.1 nm of its oxide, and −0.22 V for 0.7 nm (Zheng et al., IEEE Transactions on Electron Devices, 2022).", "limits": "There is no silicon channel, gate metal or fixed charge, and the layer was put at the interface by hand. The potentials have no explicit long-range electrostatics. PET-MAD's energies favour large dipoles more than r²SCAN's do, so it probably exaggerates differences between layers. The slab's free faces can set its gap. The melt's height is fixed by an assumed volume for each oxide, which the added thickness mostly repeats.", "note": "This is one small glass. Its step scatters from glass to glass by 0.6 to 1.2 V, depending on the layer, so only the mean of many is a prediction. A state's shares are as the DFT code divides it among the atoms, and another division would give other shares.", "zero_of_the_shifts": "The blank only adds HfO₂ to HfO₂, which should shift nothing, yet its vacuum step lies 0.26 ± 0.05 V from that of the stack with no layer, for an unknown cause. So the zero of these shifts is unsure by about that much, and those from the blank were mostly more negative than the measured ones. This layer's mean shift is negative from the blank and positive from the stack with no layer, so the calculation doesn't show which way it moves a threshold.", "threshold_shift_of_all_cells_V": {"mean": -0.162, "standard_error": 0.073, "cells": 127, "mean_from_the_stack_with_no_layer": 0.098}, "r2SCAN": {"vacuum_step_hafnia_less_silica_eV": -1.825, "slab_gap_eV": 3.37, "highest_filled_state_shares": {"O": 0.94, "Si": 0.0, "Hf": 0.02, "Y": 0.03, "Ge": 0.01}, "lowest_empty_state_shares": {"O": 0.52, "Si": 0.01, "Hf": 0.16, "Y": 0.03, "Ge": 0.27}, "threshold_shift_V": 0.281, "largest_force_left_eV_per_angstrom": 0.092, "dopants": {"Ge": {"effective_coordination_number": 4.2, "oxygen_bond_angstrom": 1.784, "share_of_its_oxygens_on_Si": 0.31, "share_of_its_oxygens_on_Hf": 0.44}, "Y": {"effective_coordination_number": 5.56, "oxygen_bond_angstrom": 2.284, "share_of_its_oxygens_on_Si": 0.32, "share_of_its_oxygens_on_Hf": 0.55}}, "Si_O_Si_bridges": 43, "oxygens_on_one_Si": 10, "O_O_bonds": 0}, "structure_from_the_learned_potentials": {"cell_angstrom": [10.5, 10.5, 29.0], "elements": "O Si Si Si O O O Si O O O O O O O Si O O Si Si O O Si O O Si O O Si O Si O Si O Si O O O Si O O O O O Si Si O O O Si O O O O Si O O Si O O O O O Si O Si O Si Si Si O O O O O Hf O Hf O O Hf Hf Hf Hf Hf O O O Hf O O O O Hf O Hf O O O O O O O O O O O O O Hf O Hf Hf O Hf Hf O O O O Hf Hf O O O Hf O O Hf O Hf Hf Hf O O O Hf O O O O Hf O O Y Ge O O Y O O Y O O Ge O Ge O O O Ge O O O Y O", "tags": "1110101001101010110001001000111010000111111011110110101010000101001110101111211111112121212222212212122212221221222111112111222111222211221221211111111111111111111111", "positions_angstrom": [[10.303, 2.565, 17.869], [6.572, 9.418, 10.441], [0.575, 10.149, 13.506], [6.634, 8.382, 7.41], [4.319, 10.305, 13.14], [3.826, 2.789, 8.724], [7.926, 9.545, 11.322], [9.465, 2.589, 8.177], [0.504, 2.255, 7.714], [7.532, 8.287, 13.718], [0.886, 8.671, 10.195], [0.215, 10.23, 7.671], [5.684, 8.255, 11.096], [9.564, 5.928, 5.99], [5.704, 0.249, 10.751], [0.152, 10.073, 6.036], [4.52, 2.728, 15.654], [8.863, 2.228, 12.362], [8.408, 1.641, 5.741], [4.251, 2.934, 7.185], [5.741, 6.997, 7.411], [5.264, 6.964, 13.379], [5.97, 5.375, 7.332], [7.142, 5.053, 6.269], [6.361, 5.814, 11.305], [5.689, 0.572, 6.003], [8.088, 7.968, 6.866], [10.138, 7.206, 8.3], [1.742, 9.929, 10.724], [1.585, 5.82, 12.344], [6.532, 4.529, 10.357], [8.391, 1.663, 7.375], [3.94, 2.955, 10.338], [6.766, 9.087, 8.852], [2.854, 0.858, 6.048], [1.548, 0.157, 5.376], [4.211, 0.313, 5.333], [1.279, 0.737, 9.874], [0.346, 7.216, 9.75], [7.998, 4.072, 10.766], [5.434, 3.43, 10.735], [7.938, 0.362, 13.762], [2.881, 4.101, 10.751], [4.683, 4.481, 6.886], [8.253, 9.46, 12.934], [5.269, 6.894, 11.773], [5.211, 10.391, 19.544], [9.289, 2.121, 9.705], [3.076, 2.492, 6.123], [9.171, 3.017, 11.029], [1.623, 6.198, 9.758], [6.43, 4.784, 8.768], [9.802, 6.66, 10.907], [9.149, 4.119, 7.781], [4.808, 6.255, 14.773], [2.651, 0.53, 7.658], [3.826, 6.511, 11.195], [9.586, 7.378, 6.767], [9.504, 0.503, 5.342], [8.792, 3.213, 5.342], [6.974, 1.133, 5.152], [3.647, 1.682, 11.27], [6.045, 9.573, 6.497], [4.28, 0.201, 11.569], [5.433, 1.809, 7.039], [8.686, 4.574, 6.287], [1.541, 10.348, 12.259], [8.995, 1.607, 13.849], [2.52, 5.634, 10.988], [1.196, 0.878, 8.292], [0.023, 3.897, 11.151], [10.424, 8.464, 5.87], [6.35, 3.052, 17.626], [3.284, 5.776, 19.123], [7.86, 7.467, 16.39], [8.161, 6.442, 18.146], [10.12, 1.231, 22.033], [2.891, 3.899, 19.666], [2.88, 0.432, 19.01], [1.414, 8.05, 20.048], [1.148, 0.935, 18.247], [10.057, 8.959, 19.522], [10.095, 3.523, 19.748], [4.779, 6.778, 18.04], [6.62, 5.01, 23.421], [8.282, 2.504, 20.2], [4.871, 8.962, 23.786], [4.422, 5.076, 17.043], [4.871, 7.594, 22.316], [6.429, 8.019, 18.116], [3.115, 3.76, 21.836], [6.619, 6.478, 22.027], [10.123, 3.759, 21.839], [10.119, 5.009, 23.424], [3.117, 1.23, 22.03], [6.674, 9.092, 19.763], [4.867, 3.713, 23.786], [1.372, 8.959, 23.787], [5.666, 10.332, 16.434], [10.118, 6.478, 22.031], [4.838, 2.948, 19.964], [1.372, 3.712, 23.798], [1.369, 0.902, 23.848], [8.369, 0.905, 23.847], [2.78, 2.868, 17.854], [8.366, 6.157, 23.845], [6.626, 3.758, 21.838], [4.87, 0.903, 23.84], [1.724, 7.495, 16.367], [4.87, 2.344, 22.315], [6.627, 9.007, 21.832], [9.996, 3.718, 16.287], [1.369, 7.594, 22.313], [1.368, 6.155, 23.845], [8.37, 7.596, 22.313], [7.527, 9.392, 16.625], [6.328, 5.592, 18.882], [8.16, 9.838, 18.517], [1.411, 2.517, 20.185], [8.57, 5.049, 16.644], [10.12, 10.256, 23.419], [3.35, 9.176, 19.778], [8.645, 4.844, 19.349], [3.466, 5.47, 14.523], [3.121, 6.479, 22.031], [6.622, 10.259, 23.417], [10.122, 9.008, 21.832], [1.414, 3.336, 15.236], [6.762, 3.765, 19.621], [0.058, 0.336, 19.703], [1.369, 2.346, 22.322], [8.372, 2.348, 22.32], [3.119, 10.255, 23.417], [8.375, 3.713, 23.797], [0.824, 5.164, 16.893], [9.33, 9.71, 15.913], [3.118, 5.008, 23.422], [6.623, 1.23, 22.028], [4.763, 7.475, 15.868], [4.871, 6.156, 23.848], [8.373, 8.962, 23.789], [1.499, 6.604, 18.24], [3.119, 9.007, 21.83], [1.013, 4.954, 19.533], [8.224, 6.442, 14.579], [10.38, 5.409, 12.001], [4.932, 7.849, 20.202], [3.284, 8.126, 18.141], [3.918, 9.654, 15.142], [6.122, 5.162, 15.074], [0.674, 9.563, 17.63], [4.718, 1.269, 17.925], [8.795, 2.657, 15.042], [2.78, 0.879, 16.282], [0.326, 8.665, 15.996], [10.187, 7.328, 14.982], [2.773, 2.647, 16.042], [9.867, 9.246, 12.954], [8.354, 7.819, 20.177], [0.021, 1.069, 14.013], [5.559, 4.004, 16.343], [1.439, 9.459, 14.713], [9.794, 5.161, 13.609], [10.036, 7.273, 18.264], [1.402, 5.877, 14.832], [3.332, 9.681, 10.668]]}, "structure_after_r2SCAN": {"cell_angstrom": [10.5, 10.5, 29.0], "elements": "O Si Si Si O O O Si O O O O O O O Si O O Si Si O O Si O O Si O O Si O Si O Si O Si O O O Si O O O O O Si Si O O O Si O O O O Si O O Si O O O O O Si O Si O Si Si Si O O O O O Hf O Hf O O Hf Hf Hf Hf Hf O O O Hf O O O O Hf O Hf O O O O O O O O O O O O O Hf O Hf Hf O Hf Hf O O O O Hf Hf O O O Hf O O Hf O Hf Hf Hf O O O Hf O O O O Hf O O Y Ge O O Y O O Y O O Ge O Ge O O O Ge O O O Y O", "tags": "1110101001101010110001001000111010000111111011110110101010000101001110101111211111112121212222212212122212221221222111112111222111222211221221211111111111111111111111", "positions_angstrom": [[10.146, 2.594, 17.717], [6.535, 9.454, 10.408], [0.483, 10.187, 13.449], [6.634, 8.382, 7.41], [4.278, 10.297, 13.083], [3.826, 2.789, 8.724], [7.904, 9.6, 11.245], [9.465, 2.589, 8.177], [0.504, 2.255, 7.714], [7.463, 8.221, 13.538], [0.858, 8.644, 10.219], [0.215, 10.23, 7.671], [5.654, 8.293, 11.067], [9.564, 5.928, 5.99], [5.655, 0.278, 10.698], [0.152, 10.073, 6.036], [4.382, 2.747, 15.533], [8.676, 2.212, 12.306], [8.408, 1.641, 5.741], [4.251, 2.934, 7.185], [5.741, 6.997, 7.411], [5.128, 7.033, 13.318], [5.97, 5.375, 7.332], [7.142, 5.053, 6.269], [6.258, 5.817, 11.295], [5.689, 0.572, 6.003], [8.088, 7.968, 6.866], [10.138, 7.206, 8.3], [1.701, 9.924, 10.712], [1.531, 5.809, 12.304], [6.52, 4.54, 10.356], [8.391, 1.663, 7.375], [3.958, 2.965, 10.334], [6.766, 9.087, 8.852], [2.854, 0.858, 6.048], [1.548, 0.157, 5.376], [4.211, 0.313, 5.333], [1.236, 0.734, 9.872], [0.314, 7.198, 9.754], [8.015, 4.162, 10.763], [5.472, 3.387, 10.721], [7.817, 0.308, 13.712], [2.935, 4.14, 10.752], [4.683, 4.481, 6.886], [8.189, 9.441, 12.848], [5.192, 6.941, 11.718], [5.047, 10.41, 19.392], [9.231, 2.124, 9.695], [3.076, 2.492, 6.123], [9.108, 3.013, 11.016], [1.568, 6.156, 9.728], [6.43, 4.784, 8.768], [9.768, 6.619, 10.896], [9.149, 4.119, 7.781], [4.686, 6.271, 14.678], [2.651, 0.53, 7.658], [3.74, 6.615, 11.124], [9.586, 7.378, 6.767], [9.504, 0.503, 5.342], [8.792, 3.213, 5.342], [6.974, 1.133, 5.152], [3.609, 1.703, 11.259], [6.045, 9.573, 6.497], [4.239, 0.217, 11.524], [5.433, 1.809, 7.039], [8.686, 4.574, 6.287], [1.499, 10.362, 12.242], [8.836, 1.585, 13.785], [2.489, 5.65, 10.962], [1.196, 0.878, 8.292], [0.006, 3.812, 11.189], [10.424, 8.464, 5.87], [6.214, 3.067, 17.502], [3.101, 5.818, 18.99], [7.719, 7.491, 16.246], [8.002, 6.46, 17.995], [9.94, 1.269, 21.881], [2.72, 3.932, 19.516], [2.714, 0.482, 18.898], [1.249, 8.083, 19.909], [0.995, 0.976, 18.11], [9.882, 9.011, 19.38], [9.921, 3.532, 19.594], [4.618, 6.804, 17.922], [6.44, 5.048, 23.27], [8.109, 2.533, 20.061], [4.692, 9.0, 23.634], [4.304, 5.072, 16.958], [4.692, 7.632, 22.164], [6.275, 8.042, 17.962], [2.936, 3.798, 21.684], [6.44, 6.516, 21.875], [9.944, 3.797, 21.687], [9.94, 5.047, 23.273], [2.938, 1.268, 21.879], [6.501, 9.108, 19.61], [4.687, 3.751, 23.635], [1.193, 8.997, 23.636], [5.52, 10.359, 16.323], [9.939, 6.516, 21.88], [4.665, 2.972, 19.826], [1.192, 3.75, 23.647], [1.189, 0.94, 23.696], [8.19, 0.943, 23.695], [2.615, 2.899, 17.717], [8.186, 6.195, 23.694], [6.447, 3.796, 21.687], [4.691, 0.941, 23.688], [1.591, 7.488, 16.272], [4.691, 2.382, 22.163], [6.448, 9.045, 21.681], [9.848, 3.726, 16.125], [1.189, 7.632, 22.161], [1.189, 6.193, 23.694], [8.191, 7.634, 22.162], [7.382, 9.413, 16.485], [6.179, 5.635, 18.776], [8.007, 9.857, 18.381], [1.243, 2.542, 20.033], [8.43, 5.063, 16.497], [9.94, 10.294, 23.267], [3.181, 9.215, 19.624], [8.484, 4.852, 19.182], [3.353, 5.478, 14.429], [2.942, 6.517, 21.879], [6.442, 10.297, 23.266], [9.942, 9.046, 21.68], [1.275, 3.354, 15.108], [6.595, 3.803, 19.475], [-0.122, 0.387, 19.552], [1.189, 2.384, 22.17], [8.192, 2.386, 22.168], [2.939, 10.293, 23.266], [8.195, 3.751, 23.645], [0.658, 5.171, 16.791], [9.2, 9.712, 15.806], [2.939, 5.046, 23.271], [6.444, 1.268, 21.876], [4.634, 7.476, 15.785], [4.692, 6.194, 23.697], [8.194, 9.0, 23.637], [1.313, 6.62, 18.128], [2.939, 9.045, 21.679], [0.843, 4.97, 19.415], [8.129, 6.418, 14.474], [10.338, 5.353, 11.971], [4.764, 7.873, 20.056], [3.16, 8.202, 17.982], [3.8, 9.652, 15.057], [5.992, 5.179, 14.958], [0.542, 9.582, 17.523], [4.551, 1.302, 17.798], [8.584, 2.616, 14.98], [2.66, 0.9, 16.172], [0.192, 8.67, 15.895], [10.07, 7.336, 14.872], [2.635, 2.665, 15.909], [9.802, 9.266, 12.885], [8.182, 7.855, 20.043], [-0.114, 1.102, 13.928], [5.427, 4.014, 16.213], [1.323, 9.492, 14.664], [9.746, 5.112, 13.583], [9.858, 7.307, 18.132], [1.294, 5.876, 14.755], [3.289, 9.696, 10.632]]}, "run_times": ["melt and quench of 2 cells with the learned potential PET-MAD, 64 runs (166 atoms): 2,985 to 5,822 s each on 4 vCPUs (AMD EPYC, Intel Xeon).", "r²SCAN relaxation, 128 runs (166 atoms): 103 to 894 s each on 16 vCPUs (AMD EPYC, Intel Xeon).", "HSE06 single point, 4 runs (166 atoms): 470 to 863 s each on 16 vCPUs (AMD EPYC, Intel Xeon)."]}